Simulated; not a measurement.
{"material": "amorphous SiO₂/largely crystalline HfO₂ with an oxide layer of 75% Ba and 25% Eu", "family": "dipole layers between amorphous silica and largely crystalline hafnia", "design": {"dopant": "Eu", "codopant": "Ba", "share": 75}, "added_cations_1e14_per_cm2": {"Ba": 5.44, "Eu": 1.81}, "method": "Learned potentials made this structure. NEP89 quenched the two films, and PET-MAD relaxed them, and then, with every mass set to 25 u, melted the middle of the stack at 5000 K, held it at 3200 K for 4.5 ps, cooled it to 1400 K in 9 ps and then to 100 K, and relaxed it. r²SCAN in VASP at 420 eV (PAW, Γ point, dipole correction) then relaxed it for up to 12 steps, towards 0.12 eV/Å. Atoms tagged 0 stayed where the potentials put them, and those tagged 2 moved as one body. A threshold shift is the vacuum step of a blank, which is the same stack with a layer of HfO₂, less this stack's. The learned potential is poor for open 4f shells, so it melted Y in place of Eu, and only the DFT relaxation tells the two apart. There Eu is trivalent, with its 4f electrons held in the core, so their levels are left out of the gap. Our DFT code has no PAW file of Eu, Gd or Yb with 4f in the core, so VASP calculated these cells. The undoped ones are our DFT code's.", "check_against_measurements": "This method missed its check: for six elements, differences between mean shifts were 0.32 V off, where 0.25 was allowed and predicting no change gives 0.44. That supports a large change's direction, and not its size. The other quantities are unchecked. No measured shift was compared for Ba. No measured shift was compared for Eu.", "limits": "There is no silicon channel, gate metal or fixed charge, and the layer was put at the interface by hand. The potentials have no explicit long-range electrostatics. PET-MAD's energies favour large dipoles more than r²SCAN's do, so it probably exaggerates differences between layers. The slab's free faces can set its gap. The melt's height is fixed by an assumed volume for each oxide, which the added thickness mostly repeats.", "note": "This is one small glass. Its step scatters from glass to glass by 0.6 to 1.2 V, depending on the layer, so only the mean of many is a prediction. A state's shares are of its weight inside VASP's PAW spheres, and another division would give other shares.", "zero_of_the_shifts": "The blank only adds HfO₂ to HfO₂, which should shift nothing, yet its vacuum step lies 0.26 ± 0.05 V from that of the stack with no layer, for an unknown cause. So the zero of these shifts is unsure by about that much, and those from the blank were mostly more negative than the measured ones.", "threshold_shift_of_all_cells_V": {"mean": -1.198, "standard_error": 0.086, "cells": 127, "mean_from_the_stack_with_no_layer": -0.934}, "r2SCAN": {"vacuum_step_hafnia_less_silica_eV": -0.123, "slab_gap_eV": 3.638, "highest_filled_state_shares": {"O": 0.92, "Si": 0.0, "Hf": 0.0, "Ba": 0.07, "Eu": 0.0}, "lowest_empty_state_shares": {"O": 0.57, "Si": 0.3, "Hf": 0.03, "Ba": 0.08, "Eu": 0.03}, "threshold_shift_V": -1.8, "largest_force_left_eV_per_angstrom": 0.133, "dopants": {"Ba": {"effective_coordination_number": 4.5, "oxygen_bond_angstrom": 2.641, "share_of_its_oxygens_on_Si": 0.44, "share_of_its_oxygens_on_Hf": 0.5}, "Eu": {"effective_coordination_number": 5.32, "oxygen_bond_angstrom": 2.305, "share_of_its_oxygens_on_Si": 0.44, "share_of_its_oxygens_on_Hf": 0.56}}, "Si_O_Si_bridges": 44, "oxygens_on_one_Si": 8, "O_O_bonds": 0}, "structure_from_the_learned_potentials": {"cell_angstrom": [10.5, 10.5, 30.0], "elements": "O O O O O Si O Si O O O O Si O Si O Si O Si O O O O Si O Si Si Si O Si O O O Si O Si Si O Si Si O O Si O O Si O Si O O O O O O O Si Si O O O O Si O O O O O O Si O O Si O O O O Hf O Hf Hf Hf Hf O O O O O O O Hf O O O O O O Hf O Hf Hf O O O O O O Hf O O O O Hf O Hf O O O Hf O Hf O O O O Hf O O O O O Hf Hf Hf O O Hf Hf O O Hf O Hf Hf Hf Ba O O O O O Eu Ba Ba O Ba O Ba Eu O Ba O", "tags": "11101000101010011001111111101001000111111101001000110011101000000100001011211122222121222121112122121111212211212121222222112212221211111211211211111111111111111", "positions_angstrom": [[4.526, 1.734, 10.738], [2.654, 7.754, 10.17], [7.04, 5.934, 12.395], [7.817, 4.798, 8.199], [7.941, 4.13, 14.145], [1.522, 1.25, 6.448], [5.402, 3.393, 7.942], [4.64, 0.647, 6.579], [5.873, 9.958, 13.058], [2.52, 8.545, 5.628], [3.72, 4.692, 9.958], [1.077, 5.396, 6.929], [4.583, 0.454, 9.719], [9.558, 6.74, 8.16], [8.636, 4.002, 7.043], [9.479, 1.134, 9.704], [3.757, 7.508, 11.368], [3.071, 0.876, 6.334], [10.462, 2.067, 8.801], [5.26, 7.273, 10.9], [2.073, 2.981, 20.232], [7.535, 6.72, 9.87], [4.398, 1.741, 13.542], [6.623, 4.584, 13.332], [9.455, 2.906, 11.659], [10.419, 0.61, 13.922], [4.622, 9.109, 13.759], [1.106, 8.886, 6.345], [5.502, 4.967, 14.4], [4.436, 5.568, 5.947], [0.708, 10.421, 5.885], [0.755, 3.026, 9.834], [4.964, 9.688, 5.946], [10.241, 6.297, 6.741], [1.336, 2.779, 5.842], [6.707, 9.943, 11.665], [2.825, 4.753, 11.338], [7.688, 0.748, 11.637], [4.613, 2.552, 12.199], [9.199, 1.304, 11.321], [3.187, 6.163, 12.081], [9.518, 5.102, 10.254], [2.011, 4.146, 6.475], [0.587, 2.064, 14.222], [1.316, 8.785, 7.972], [4.153, 4.334, 8.427], [1.185, 4.804, 11.508], [5.995, 3.208, 6.418], [0.04, 7.7, 5.963], [4.352, 5.691, 7.568], [10.167, 0.431, 12.256], [1.115, 10.045, 14.235], [7.597, 3.036, 6.312], [9.241, 5.176, 6.073], [3.133, 10.182, 9.593], [10.45, 3.947, 10.879], [6.826, 7.053, 11.266], [9.753, 3.099, 7.784], [7.482, 8.502, 11.695], [5.626, 4.54, 5.553], [3.855, 8.33, 7.867], [4.02, 8.399, 6.237], [4.667, 7.1, 5.501], [5.421, 1.825, 5.814], [1.115, 1.322, 7.993], [5.723, 9.991, 10.38], [2.792, 3.655, 7.828], [5.012, 0.698, 8.163], [2.661, 8.774, 8.889], [3.067, 4.83, 5.433], [3.301, 3.528, 12.217], [8.626, 5.834, 9.128], [5.712, 3.05, 20.41], [3.944, 2.622, 18.665], [2.214, 1.982, 24.566], [2.397, 0.436, 16.964], [4.12, 9.574, 20.508], [5.997, 8.343, 20.376], [7.464, 8.38, 24.139], [2.212, 5.794, 23.044], [0.463, 8.381, 24.142], [0.464, 3.13, 24.141], [7.464, 6.907, 22.751], [7.548, 0.349, 18.864], [0.463, 9.632, 22.557], [8.992, 8.451, 20.172], [0.464, 1.658, 22.751], [5.714, 7.235, 24.565], [0.464, 4.381, 22.558], [5.51, 6.77, 19.236], [9.211, 9.674, 24.512], [2.169, 3.088, 16.438], [0.782, 8.041, 19.33], [9.147, 7.255, 17.224], [9.212, 1.982, 24.565], [9.175, 3.075, 20.671], [3.964, 8.38, 24.142], [7.462, 1.657, 22.751], [5.743, 1.574, 18.678], [5.713, 5.793, 23.043], [7.398, 5.836, 18.994], [0.124, 2.933, 18.47], [5.654, 5.503, 20.923], [5.579, 7.671, 17.487], [2.213, 7.233, 24.567], [9.22, 0.41, 20.928], [5.712, 0.544, 23.04], [9.213, 7.233, 24.566], [5.733, 0.369, 20.956], [2.639, 7.623, 17.208], [3.961, 4.38, 22.56], [0.374, 9.685, 20.371], [7.463, 9.631, 22.555], [2.243, 6.679, 18.932], [3.961, 9.63, 22.558], [2.168, 5.511, 20.844], [2.211, 9.675, 24.515], [2.212, 0.545, 23.042], [0.464, 6.908, 22.752], [9.213, 0.545, 23.04], [5.713, 1.984, 24.566], [5.712, 4.425, 24.517], [4.454, 10.409, 18.792], [9.266, 5.577, 20.864], [7.463, 3.129, 24.142], [3.963, 1.658, 22.752], [2.239, 10.404, 20.836], [3.963, 6.906, 22.755], [7.461, 4.38, 22.558], [2.21, 4.424, 24.518], [7.385, 4.23, 20.358], [9.213, 5.794, 23.042], [7.445, 9.69, 20.476], [0.226, 0.374, 18.782], [5.613, 1.091, 16.801], [2.042, 2.056, 18.12], [3.9, 3.994, 20.315], [9.213, 4.423, 24.514], [3.638, 7.777, 19.855], [9.134, 1.733, 19.202], [5.714, 9.675, 24.514], [0.45, 4.192, 20.352], [9.342, 6.792, 19.088], [3.963, 3.129, 24.142], [3.356, 5.717, 15.464], [9.095, 0.27, 14.754], [3.622, 8.671, 12.485], [0.93, 6.31, 14.688], [7.53, 2.916, 18.646], [3.954, 5.387, 18.777], [4.202, 9.369, 16.902], [7.148, 6.769, 15.696], [0.708, 7.722, 12.889], [3.845, 10.019, 14.809], [6.88, 1.602, 14.76], [5.125, 7.865, 14.602], [0.39, 9.063, 16.605], [2.61, 1.377, 14.925], [0.486, 5.52, 18.759], [10.317, 4.226, 15.598], [6.016, 3.417, 12.279]]}, "structure_after_r2SCAN": {"cell_angstrom": [10.5, 10.5, 30.0], "elements": "O O O O O Si O Si O O O O Si O Si O Si O Si O O O O Si O Si Si Si O Si O O O Si O Si Si O Si Si O O Si O O Si O Si O O O O O O O Si Si O O O O Si O O O O O O Si O O Si O O O O Hf O Hf Hf Hf Hf O O O O O O O Hf O O O O O O Hf O Hf Hf O O O O O O Hf O O O O Hf O Hf O O O Hf O Hf O O O O Hf O O O O O Hf Hf Hf O O Hf Hf O O Hf O Hf Hf Hf Ba O O O O O Eu Ba Ba O Ba O Ba Eu O Ba O", "tags": "11101000101010011001111111101001000111111101001000110011101000000100001011211122222121222121112122121111212211212121222222112212221211111211211211111111111111111", "positions_angstrom": [[4.458, 1.807, 10.627], [2.646, 7.744, 10.152], [7.035, 5.956, 12.333], [7.817, 4.798, 8.199], [7.946, 4.068, 13.977], [1.522, 1.25, 6.448], [5.402, 3.393, 7.942], [4.64, 0.647, 6.579], [5.942, 9.871, 13.069], [2.52, 8.545, 5.628], [3.734, 4.692, 9.954], [1.077, 5.396, 6.929], [4.558, 0.477, 9.708], [9.558, 6.74, 8.16], [8.636, 4.002, 7.043], [9.471, 1.138, 9.685], [3.757, 7.526, 11.353], [3.071, 0.876, 6.334], [10.462, 2.067, 8.801], [5.256, 7.308, 10.851], [1.926, 2.841, 20.138], [7.519, 6.732, 9.814], [4.489, 1.666, 13.396], [6.627, 4.541, 13.182], [9.498, 2.881, 11.658], [10.458, 0.449, 13.852], [4.652, 9.048, 13.717], [1.106, 8.886, 6.345], [5.481, 4.845, 14.246], [4.436, 5.568, 5.947], [0.708, 10.421, 5.885], [0.757, 3.04, 9.813], [4.964, 9.688, 5.946], [10.241, 6.297, 6.741], [1.336, 2.779, 5.842], [6.727, 9.95, 11.656], [2.843, 4.76, 11.338], [7.703, 0.757, 11.629], [4.62, 2.564, 12.104], [9.225, 1.286, 11.312], [3.216, 6.172, 12.066], [9.496, 5.096, 10.265], [2.011, 4.146, 6.475], [0.574, 1.909, 14.208], [1.316, 8.785, 7.972], [4.153, 4.334, 8.427], [1.204, 4.828, 11.452], [5.995, 3.208, 6.418], [0.04, 7.7, 5.963], [4.352, 5.691, 7.568], [10.207, 0.361, 12.177], [1.152, 9.876, 14.146], [7.597, 3.036, 6.312], [9.241, 5.176, 6.073], [3.122, 10.186, 9.576], [10.458, 3.95, 10.875], [6.821, 7.08, 11.211], [9.753, 3.099, 7.784], [7.515, 8.52, 11.587], [5.626, 4.54, 5.553], [3.855, 8.33, 7.867], [4.02, 8.399, 6.237], [4.667, 7.1, 5.501], [5.421, 1.825, 5.814], [1.115, 1.322, 7.993], [5.696, 10.05, 10.409], [2.792, 3.655, 7.828], [5.012, 0.698, 8.163], [2.661, 8.774, 8.889], [3.067, 4.83, 5.433], [3.291, 3.528, 12.227], [8.626, 5.834, 9.128], [5.639, 2.935, 20.188], [3.777, 2.363, 18.681], [2.11, 1.8, 24.367], [2.282, 0.266, 16.916], [4.042, 9.492, 20.27], [5.877, 8.212, 20.174], [7.36, 8.197, 23.94], [2.108, 5.611, 22.844], [0.359, 8.198, 23.942], [0.36, 2.947, 23.942], [7.36, 6.724, 22.552], [7.438, 0.252, 18.67], [0.359, 9.449, 22.357], [8.853, 8.347, 19.9], [0.36, 1.476, 22.552], [5.61, 7.052, 24.366], [0.36, 4.199, 22.359], [5.388, 6.598, 19.111], [9.107, 9.491, 24.313], [2.122, 2.961, 16.446], [0.671, 7.862, 19.223], [9.109, 7.038, 17.048], [9.108, 1.8, 24.366], [9.073, 2.918, 20.55], [3.86, 8.197, 23.943], [7.358, 1.474, 22.552], [5.668, 1.544, 18.476], [5.609, 5.611, 22.844], [7.302, 5.726, 18.856], [0.014, 2.784, 18.353], [5.544, 5.342, 20.749], [5.439, 7.325, 17.293], [2.109, 7.05, 24.368], [9.097, 0.245, 20.748], [5.608, 0.362, 22.841], [9.109, 7.05, 24.367], [5.63, 0.228, 20.785], [2.369, 7.313, 17.003], [3.857, 4.197, 22.361], [0.253, 9.524, 20.207], [7.359, 9.448, 22.356], [2.105, 6.481, 18.801], [3.857, 9.447, 22.358], [2.062, 5.375, 20.677], [2.107, 9.492, 24.316], [2.108, 0.362, 22.842], [0.36, 6.725, 22.553], [9.109, 0.362, 22.841], [5.609, 1.801, 24.366], [5.608, 4.243, 24.318], [4.566, 10.234, 18.522], [9.157, 5.429, 20.684], [7.359, 2.946, 23.942], [3.859, 1.475, 22.553], [2.143, 10.255, 20.601], [3.859, 6.724, 22.556], [7.357, 4.198, 22.359], [2.106, 4.242, 24.319], [7.311, 4.101, 20.185], [9.109, 5.611, 22.843], [7.315, 9.566, 20.279], [0.112, 0.231, 18.642], [5.506, 1.603, 16.6], [1.903, 1.87, 18.072], [3.786, 3.816, 20.182], [9.109, 4.24, 24.315], [3.53, 7.745, 19.478], [9.024, 1.595, 19.072], [5.61, 9.492, 24.315], [0.319, 4.03, 20.204], [9.239, 6.642, 18.931], [3.859, 2.946, 23.943], [3.318, 5.409, 15.383], [9.118, 0.048, 14.645], [3.631, 8.722, 12.428], [0.937, 5.982, 14.489], [7.506, 2.841, 18.499], [3.824, 5.217, 18.664], [3.928, 8.939, 16.831], [7.076, 6.582, 15.578], [0.701, 7.573, 12.852], [3.962, 9.963, 14.822], [6.914, 1.571, 14.663], [5.051, 7.714, 14.468], [0.192, 9.0, 16.511], [2.684, 1.31, 14.904], [0.364, 5.353, 18.607], [10.261, 4.101, 15.619], [6.012, 3.443, 12.07]]}, "run_times": ["melt and quench of 2 cells with the learned potential PET-MAD, 64 runs (161 atoms): 1,944 to 5,264 s each on 4 vCPUs (AMD EPYC, Intel Xeon).", "r²SCAN relaxation in VASP, 128 runs (161 atoms): 1,142 to 6,429 s each on 16 vCPUs (AMD EPYC, Intel Xeon).", "HSE06 single point in VASP, 4 runs (161 atoms): 1,401 to 2,580 s each on 16 vCPUs (AMD EPYC)."]}